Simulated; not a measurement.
{"formula": "Sc5Co4Sn", "space_group": "P4/mmm", "property": "Mössbauer parameters", "of": {"nucleus": "119Sn"}, "method": {"name": "r²SCAN", "program": "dft", "known_error": "In our tests its isomer shifts missed 27 measured ones by 0.12 mm/s on average, and its splittings were typically a quarter off, and too large for tin(II)."}, "notes": ["The parameters are for atoms at rest. Velocities are for the γ ray of 23.87 keV. The splitting has the sign of eQVzz, for the excited level's tabulated quadrupole moment Q of −132 mb (Stone, IAEA, INDC(NDS)-0833, 2021).", "The hyperfine field rests on the calculated magnetic order, leaves out its orbital and dipolar parts, and isn't given as a value. At Sb in Pd₂MnSb it was 15% too large (Phys. Rev. C 13, OSTI 7362589).", "The isomer shift is against CaSnO₃ or SnO₂, from the density at the nucleus by a straight line that is fitted to the measured shifts of 27 sites. How well it ranks similar crystals hasn't been tested.", "Spin–orbit coupling is left out, which can move the gradients at and beside Sn. In our tests it moved some heavy elements' by next to nothing, and Bi's in Bi₂Se₃ by over half.", "The gradients are those of the magnetic state, whose order, uneven filling of the orbitals or slight distortion can give a site a gradient or an asymmetry that the structure's symmetry forbids.", "The remaining notes are on the crystal's structure and ground state.", "r²SCAN puts the magnetic metals Cr, Fe and Co too low in energy beside many of their compounds, so one that has been made can seem unstable, most of all where that element is among its competing phases.", "r²SCAN can give a metal moments that are too large, or that the real one lacks, and can choose the wrong order."], "structure": {"cell": {"a": 3.204, "c": 16.566}, "sites": [["Sc", "1a", 0, 0, 0], ["Sc", "2g", 0, 0, 0.1873], ["Sc", "2g", 0, 0, 0.3732], ["Co", "2h", 0.5, 0.5, 0.0945], ["Co", "2h", 0.5, 0.5, 0.2861], ["Sn", "1d", 0.5, 0.5, 0.5]], "relaxed_in": "r²SCAN", "starting_structure": "a calculated one from the Alexandria database"}, "values": {"sites": {"Sn": {"isomer_shift_mm_per_s": 1.88, "quadrupole_splitting_mm_per_s": 0.96, "Vzz_1e21_V_per_m2": -11.6, "asymmetry": 0, "Vzz_axis": "along c", "contact_hyperfine_field_T": null}}}, "ground_state": {"method": "r²SCAN", "program": "dft", "energy_above_hull_meV_per_atom": 50, "magnetic_order": "ferromagnetic"}, "notes_on_the_results": {"notes": ["At Sn the calculation gives a contact hyperfine field of +35.6 T, counted as positive along the crystal's net spin moment.", "By Löwdin's projections, Sn's valence shell holds 1.42 s and 3.15 p electrons, of which the p orbital along the axis of Vzz holds 1.21 electrons, and the two across it 0.97 each on average. These counts move charge from anions to cations, so they compare only between sites with like neighbours, and to about 0.03 electron. In our tests such counts followed large changes of a gradient, but not always those of about 10%. In a few test crystals an s electron was worth about +3.6 mm/s of shift, and a p electron −0.4."]}, "run_times": {"this_property": ["r²SCAN single point with electric field gradients, 2 runs (10 atoms, spin-polarised): 51 s (1,176 k-points) and 93 s (2,352 k-points) on 16 vCPUs (AMD EPYC).", "r²SCAN single point (10 atoms, 484 k-points, spin-polarised): 88 s on 4 vCPUs (AMD EPYC).", "Together these used 44 vCPU-minutes."]}}